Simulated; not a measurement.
{"material": "Ti₃Pt₅ on Si(001)", "family": "metallic compounds on silicon and germanium", "design": {"semiconductor": "Si", "face": "(001)", "contact": "Ti3Pt5"}, "name": "Ti₃Pt₅ on Si(001)", "semiconductor": "Si", "semiconductor_face": "(001)", "contact": "Ti3Pt5", "contact_structure": "relaxed from COD 1522192", "contact_space_group": "Ibam", "spin": "none, so any magnetic order is left out", "terminating_element": null, "segregated_element": null, "method": "Periodic cells of alternating semiconductor and contact, each with two interfaces and its own orientation of the contact, which takes the strain. The learned potential PET-MAD chose each cell's endings and arrangement. Our DFT code then relaxed all but the semiconductor's middle in r²SCAN (PAW, 480 eV). A barrier joins r²SCAN's Fermi level to the bulk's HSE06 band edges through the electrostatic potential in that middle, with spin–orbit coupling in the valence edge. It and the interface energy are means of the cell's two interfaces. The interface energy is against the bulk semiconductor and the strained contact, whose strain energy is the learned potential's, at the chemical potentials given, which are in the middle of any range that is left free, and against the pure element for any added atoms. That with no reservoir has each cell at the potentials that favour it least, of those that the two crystals allow. A relaxation has settled once its forces are under 0.12 eV/Å and the next step promises under 0.03 eV, or once they are under 0.35 eV/Å and two steps have gained under 0.03 eV.", "check_against_measurements": {"summary": "This method failed its comparison with measurements on such contacts. Against published barriers of 12 compound contacts on Si and Ge, half of them sputtered nitrides and most with one reading, it was 0.30 eV off (root mean square). The difference between two contacts was 0.36 eV off, which is worse than the 0.26 eV of predicting none, and had the right sign in only 7 of 18 pairs that differ by 0.2 eV or more. Three of the nitrides, including the worst miss, had an amorphous layer at the interface, which the calculation lacks, but it fails without them too. SiGe and interface energies are unchecked. So these values are this method's, and aren't known to be a real contact's.", "properties": {}}, "notes": ["every interface is clean and at 0 K; the search lets the outer 3 to 4 Å of each crystal mix, which for a reactive metal can take up most or all of the contact, as that may be only 11 Å thick", "the search is short and can miss the lowest arrangement, and the barriers have no image lowering or band bending", "the k-mesh is shifted to leave out the zone's centre, so states at a band's very edge aren't sampled; a negative barrier means that the Fermi level lies in the band, and its size is rough", "VASP supplied the band edges' small steps from the k-mesh to the true extrema, and the spin–orbit shift"], "electron_barrier_eV": 0.5, "hole_barrier_eV": 0.62, "hse06_band_gap_eV": 1.12, "interface_energy_J_per_m2": 0.6, "interface_energy_with_no_reservoir_J_per_m2": 0.98, "values_are": "means over the cells", "cells_without_a_result": 0, "barrier_standard_error_eV": 0.08, "barrier_standard_error_is": "from the 0.14 eV by which such a contact's cells usually scatter", "chemical_potentials_against_the_elements_eV": {"Si": 0.0, "Ti": -1.37, "Pt": -0.82}, "cells": [{"contact_face": "(001)", "contact_strains_percent": [-0.2, -1.0], "area_angstrom2": 59.2, "formula": "Pt34Si64Ti22", "electron_barrier_eV": 0.34, "hole_barrier_eV": 0.78, "interface_energy_J_per_m2": 0.42, "k_mesh": [6, 4, 1], "largest_force_eV_per_angstrom": 0.069, "relaxation_settled": true, "thickest_mixed_layer_angstrom": 0.0, "contact_atoms": 56, "contact_atoms_over_3.6_angstrom_from_the_semiconductors": 40, "structure_from_the_learned_potential": {"lattice_angstrom": [[3.846, 3.846, 0.0], [-7.693, 7.693, 0.0], [-1.933, 3.832, 36.158]], "species": ["Pt", "Pt", "Pt", "Ti", "Ti", "Pt", "Pt", "Pt", "Ti", "Ti", "Ti", "Ti", "Pt", "Pt", "Pt", "Pt", "Si", "Si", "Si", "Si", "Si", "Si", "Si", "Si", "Si", "Si", "Si", "Si", "Si", "Si", "Si", "Si", "Si", "Si", "Si", "Si", "Si", "Si", "Si", "Si", "Si", "Si", "Si", "Si", "Si", "Si", "Si", "Si", "Si", "Si", "Si", "Si", "Si", "Si", "Si", "Si", "Si", "Si", "Si", "Si", "Si", "Si", "Si", "Si", "Si", "Si", "Si", "Si", "Si", "Si", "Si", "Si", "Si", "Si", "Si", "Si", "Si", "Si", "Si", "Si", "Pt", "Pt", "Pt", "Pt", "Ti", "Ti", "Ti", "Ti", "Pt", "Pt", "Pt", "Ti", "Ti", "Pt", "Pt", "Pt", "Pt", "Pt", "Ti", "Ti", "Pt", "Pt", "Ti", "Ti", "Pt", "Pt", "Ti", "Pt", "Pt", "Pt", "Ti", "Pt", "Pt", "Pt", "Ti", "Ti", "Pt", "Pt", "Ti", "Ti"], "cartesian_positions_angstrom": [[-1.805, 3.868, -13.988], [-5.874, 7.688, -13.984], [1.928, 3.852, -13.892], [0.004, 1.931, -13.892], [-1.916, 7.7, -13.868], [0.004, 5.894, -13.877], [-3.835, 9.508, -13.876], [-3.843, 5.777, -13.84], [1.772, 5.934, -11.966], [-5.611, 9.468, -11.967], [-5.704, 6.145, -11.926], [-1.98, 5.408, -11.929], [3.756, 3.921, -11.793], [0.101, 3.788, -11.792], [-0.36, 7.703, -11.661], [-3.478, 7.698, -11.664], [0.002, 1.934, -10.288], [-3.8, 9.646, -10.198], [-0.042, 5.758, -10.197], [-3.842, 5.781, -10.153], [1.922, 1.916, -8.878], [1.93, 5.781, -8.876], [-5.763, 5.81, -8.795], [-1.923, 5.735, -8.795], [1.925, 3.849, -7.529], [-1.921, 7.696, -7.492], [-5.773, 7.727, -7.462], [-1.917, 3.818, -7.462], [-0.014, 0.005, -6.129], [0.018, 3.842, -6.129], [-0.002, 7.687, -6.121], [-3.841, 7.699, -6.121], [0.0, 1.923, -4.76], [0.0, 5.77, -4.76], [-3.846, 5.77, -4.76], [-3.846, 9.616, -4.76], [-5.77, 5.77, -3.4], [1.923, 1.923, -3.4], [-1.923, 1.923, -3.4], [-1.923, 5.77, -3.4], [-5.77, 7.693, -2.04], [1.923, 3.846, -2.04], [-1.923, 3.846, -2.04], [-1.923, 7.693, -2.04], [0.0, 7.693, -0.68], [-3.846, 7.693, -0.68], [0.0, 0.0, -0.68], [0.0, 3.846, -0.68], [-3.846, 5.77, 0.68], [-3.846, 9.616, 0.68], [0.0, 1.923, 0.68], [0.0, 5.77, 0.68], [-1.923, 1.923, 2.04], [-1.923, 5.77, 2.04], [-1.923, 9.616, 2.04], [-5.77, 9.616, 2.04], [-1.923, 3.846, 3.4], [-1.923, 7.693, 3.4], [-5.77, 7.693, 3.4], [1.923, 3.846, 3.4], [0.0, 0.0, 4.76], [0.0, 3.846, 4.76], [-3.846, 3.846, 4.76], [-3.846, 7.693, 4.76], [0.013, 1.918, 6.13], [-0.008, 5.762, 6.122], [-3.843, 5.775, 6.122], [-3.864, 9.62, 6.13], [1.924, 5.732, 7.462], [-5.776, 5.798, 7.463], [-1.926, 5.764, 7.496], [-5.772, 9.61, 7.529], [-1.922, 7.726, 8.796], [-1.93, 3.8, 8.796], [1.925, 3.847, 8.877], [-5.776, 7.677, 8.879], [-0.003, 7.687, 10.158], [-0.048, 3.82, 10.199], [-3.805, 7.71, 10.201], [-3.85, 11.534, 10.293], [-3.486, 5.762, 11.666], [-0.369, 5.764, 11.665], [0.09, 1.852, 11.796], [-3.946, 9.676, 11.798], [-1.986, 3.475, 11.935], [-1.865, 8.056, 11.936], [1.762, 3.998, 11.974], [-5.617, 7.529, 11.973], [-0.005, 7.688, 13.843], [-0.016, 3.948, 13.882], [-3.837, 7.577, 13.883], [-1.926, 5.763, 13.875], [3.843, 3.844, 13.9], [1.918, 1.916, 13.897], [-1.825, 1.923, 13.99], [-2.03, 9.605, 13.99], [-1.911, 7.306, 15.972], [2.294, 3.812, 15.996], [0.344, 5.778, 16.014], [-3.873, 9.245, 15.998], [-6.148, 7.716, 15.996], [-1.943, 4.219, 15.974], [0.019, 2.286, 16.001], [-4.197, 5.75, 16.015], [-0.008, 7.686, 18.062], [-3.806, 7.633, 18.078], [3.842, 3.837, 18.075], [-1.872, 1.872, 18.084], [1.915, 1.917, 18.102], [-1.982, 9.656, 18.083], [-1.926, 5.763, 18.089], [-0.049, 3.895, 18.083], [0.011, 1.535, 20.192], [-3.474, 5.736, 20.169], [-5.426, 7.7, 20.152], [-1.95, 3.473, 20.167], [-0.379, 5.792, 20.171], [-3.868, 9.988, 20.192], [-1.902, 8.056, 20.166], [1.572, 3.825, 20.155]]}, "structure_relaxed_in_r2scan": {"lattice_angstrom": [[3.846, 3.846, 0.0], [-7.693, 7.693, 0.0], [-1.93, 3.834, 36.147]], "species": ["Pt", "Pt", "Pt", "Ti", "Ti", "Pt", "Pt", "Pt", "Ti", "Ti", "Ti", "Ti", "Pt", "Pt", "Pt", "Pt", "Si", "Si", "Si", "Si", "Si", "Si", "Si", "Si", "Si", "Si", "Si", "Si", "Si", "Si", "Si", "Si", "Si", "Si", "Si", "Si", "Si", "Si", "Si", "Si", "Si", "Si", "Si", "Si", "Si", "Si", "Si", "Si", "Si", "Si", "Si", "Si", "Si", "Si", "Si", "Si", "Si", "Si", "Si", "Si", "Si", "Si", "Si", "Si", "Si", "Si", "Si", "Si", "Si", "Si", "Si", "Si", "Si", "Si", "Si", "Si", "Si", "Si", "Si", "Si", "Pt", "Pt", "Pt", "Pt", "Ti", "Ti", "Ti", "Ti", "Pt", "Pt", "Pt", "Ti", "Ti", "Pt", "Pt", "Pt", "Pt", "Pt", "Ti", "Ti", "Pt", "Pt", "Ti", "Ti", "Pt", "Pt", "Ti", "Pt", "Pt", "Pt", "Ti", "Pt", "Pt", "Pt", "Ti", "Ti", "Pt", "Pt", "Ti", "Ti"], "cartesian_positions_angstrom": [[-1.782, 3.863, -13.979], [-5.904, 7.69, -13.978], [1.928, 3.854, -13.91], [0.004, 1.931, -13.902], [-1.92, 7.699, -13.886], [0.011, 5.932, -13.922], [-3.85, 9.467, -13.921], [-3.843, 5.776, -13.9], [1.781, 5.942, -11.967], [-5.621, 9.455, -11.966], [-5.718, 6.118, -11.95], [-1.969, 5.432, -11.95], [3.719, 3.92, -11.746], [0.136, 3.784, -11.747], [-0.384, 7.705, -11.658], [-3.454, 7.692, -11.656], [0.003, 1.929, -10.252], [-3.806, 9.64, -10.184], [-0.035, 5.758, -10.184], [-3.843, 5.776, -10.154], [1.922, 1.915, -8.865], [1.93, 5.783, -8.865], [-5.76, 5.81, -8.802], [-1.926, 5.734, -8.802], [1.924, 3.849, -7.519], [-1.922, 7.695, -7.495], [-5.769, 7.721, -7.461], [-1.921, 3.823, -7.461], [-0.012, 0.003, -6.125], [0.014, 3.844, -6.125], [-0.005, 7.689, -6.12], [-3.839, 7.698, -6.12], [0.0, 1.923, -4.76], [0.0, 5.77, -4.76], [-3.846, 5.77, -4.76], [-3.846, 9.616, -4.76], [-5.77, 5.77, -3.4], [1.923, 1.923, -3.4], [-1.923, 1.923, -3.4], [-1.923, 5.77, -3.4], [-5.77, 7.693, -2.04], [1.923, 3.846, -2.04], [-1.923, 3.846, -2.04], [-1.923, 7.693, -2.04], [0.0, 7.693, -0.68], [-3.846, 7.693, -0.68], [0.0, 0.0, -0.68], [0.0, 3.846, -0.68], [-3.846, 5.77, 0.68], [-3.846, 9.616, 0.68], [0.0, 1.923, 0.68], [0.0, 5.77, 0.68], [-1.923, 1.923, 2.04], [-1.923, 5.77, 2.04], [-1.923, 9.616, 2.04], [-5.77, 9.616, 2.04], [-1.923, 3.846, 3.4], [-1.923, 7.693, 3.4], [-5.77, 7.693, 3.4], [1.923, 3.846, 3.4], [0.0, 0.0, 4.76], [0.0, 3.846, 4.76], [-3.846, 3.846, 4.76], [-3.846, 7.693, 4.76], [0.012, 1.921, 6.126], [-0.007, 5.765, 6.12], [-3.84, 5.774, 6.12], [-3.86, 9.618, 6.126], [1.924, 5.741, 7.462], [-5.771, 5.792, 7.462], [-1.924, 5.766, 7.496], [-5.771, 9.613, 7.52], [-1.918, 7.727, 8.803], [-1.93, 3.805, 8.804], [1.926, 3.854, 8.866], [-5.774, 7.678, 8.867], [-0.001, 7.688, 10.156], [-0.039, 3.823, 10.186], [-3.81, 7.707, 10.186], [-3.848, 11.534, 10.254], [-3.46, 5.758, 11.659], [-0.39, 5.77, 11.66], [0.131, 1.85, 11.75], [-3.98, 9.68, 11.75], [-1.974, 3.497, 11.952], [-1.876, 8.03, 11.952], [1.776, 4.008, 11.97], [-5.625, 7.519, 11.971], [-0.002, 7.687, 13.903], [0.005, 3.996, 13.925], [-3.856, 7.53, 13.925], [-1.925, 5.764, 13.889], [3.845, 3.842, 13.905], [1.922, 1.918, 13.914], [-1.787, 1.927, 13.982], [-2.065, 9.6, 13.983], [-1.915, 7.335, 15.983], [2.266, 3.815, 15.99], [0.334, 5.804, 16.004], [-3.893, 9.257, 16.005], [-6.117, 7.713, 15.991], [-1.936, 4.192, 15.983], [0.041, 2.27, 16.006], [-4.186, 5.724, 16.004], [-0.002, 7.686, 18.071], [-3.78, 7.62, 18.09], [3.844, 3.84, 18.068], [-1.857, 1.852, 18.061], [1.921, 1.917, 18.081], [-1.997, 9.674, 18.061], [-1.926, 5.764, 18.083], [-0.074, 3.905, 18.092], [0.008, 1.565, 20.168], [-3.503, 5.737, 20.16], [-5.437, 7.726, 20.148], [-1.97, 3.487, 20.147], [-0.348, 5.79, 20.161], [-3.86, 9.961, 20.168], [-1.882, 8.04, 20.146], [1.584, 3.801, 20.148]]}}, {"contact_face": "(010)", "contact_strains_percent": [-0.2, -0.8], "area_angstrom2": 88.8, "formula": "Pt58Si114Ti32", "electron_barrier_eV": 0.57, "hole_barrier_eV": 0.55, "interface_energy_J_per_m2": 0.68, "rough_electron_barriers_at_the_semiconductors_upper_and_lower_faces_from_the_field_in_its_middle_eV": [0.69, 0.45], "k_mesh": [6, 2, 1], "largest_force_eV_per_angstrom": 0.095, "relaxation_settled": true, "thickest_mixed_layer_angstrom": 1.4, "contact_atoms": 90, "contact_atoms_over_3.6_angstrom_from_the_semiconductors": 56, "structure_from_the_learned_potential": {"lattice_angstrom": [[3.846, 3.846, 0.0], [-11.539, 11.539, 0.0], [6.752, -2.993, 41.183]], "species": ["Pt", "Pt", "Pt", "Pt", "Ti", "Ti", "Ti", "Ti", "Pt", "Pt", "Pt", "Pt", "Pt", "Pt", "Pt", "Pt", "Ti", "Ti", "Ti", "Ti", "Pt", "Pt", "Pt", "Si", "Si", "Si", "Si", "Si", "Si", "Pt", "Si", "Si", "Si", "Si", "Si", "Si", "Si", "Si", "Si", "Si", "Si", "Si", "Si", "Si", "Si", "Si", "Si", "Si", "Si", "Si", "Si", "Si", "Si", "Si", "Si", "Si", "Si", "Si", "Si", "Si", "Si", "Si", "Si", "Si", "Si", "Si", "Si", "Si", "Si", "Si", "Si", "Si", "Si", "Si", "Si", "Si", "Si", "Si", "Si", "Si", "Si", "Si", "Si", "Si", "Si", "Si", "Si", "Si", "Si", "Si", "Si", "Si", "Si", "Si", "Si", "Si", "Si", "Si", "Si", "Si", "Si", "Si", "Si", "Si", "Si", "Si", "Si", "Si", "Si", "Si", "Si", "Si", "Si", "Si", "Si", "Si", "Si", "Si", "Si", "Si", "Si", "Si", "Si", "Si", "Si", "Si", "Si", "Si", "Si", "Si", "Si", "Si", "Si", "Si", "Pt", "Pt", "Pt", "Si", "Si", "Si", "Pt", "Si", "Pt", "Pt", "Ti", "Ti", "Ti", "Ti", "Pt", "Pt", "Pt", "Pt", "Pt", "Pt", "Pt", "Pt", "Ti", "Ti", "Ti", "Ti", "Pt", "Pt", "Pt", "Pt", "Pt", "Pt", "Ti", "Ti", "Ti", "Ti", "Pt", "Pt", "Pt", "Pt", "Pt", "Pt", "Ti", "Ti", "Ti", "Ti", "Pt", "Pt", "Pt", "Pt", "Pt", "Pt", "Pt", "Pt", "Ti", "Ti", "Ti", "Ti", "Pt", "Pt", "Pt", "Pt", "Pt", "Pt", "Ti", "Ti", "Ti", "Ti", "Pt", "Pt"], "cartesian_positions_angstrom": [[0.668, 4.758, -16.1], [-3.84, 6.04, -16.165], [-5.136, 10.544, -16.113], [-9.61, 11.842, -15.987], [-1.872, 7.948, -15.686], [-7.707, 13.824, -15.572], [-7.026, 8.628, -15.595], [-1.23, 2.859, -15.547], [-1.602, 5.44, -14.555], [-4.363, 8.261, -14.567], [-7.32, 11.354, -14.47], [1.288, 2.558, -14.404], [-6.368, 6.39, -14.458], [-3.523, 3.547, -14.451], [-9.222, 9.352, -14.364], [3.233, 4.47, -14.244], [0.71, 4.99, -13.432], [-5.006, 10.479, -13.407], [-9.701, 11.76, -13.316], [-3.951, 5.935, -13.328], [-1.962, 7.78, -12.961], [-1.298, 3.076, -12.804], [-7.768, 13.573, -12.672], [-7.504, 9.671, -12.702], [-5.975, 7.802, -12.571], [2.856, 4.12, -11.847], [-3.594, 3.669, -11.856], [-6.744, 11.684, -11.475], [-3.808, 7.758, -11.484], [-4.265, 11.655, -11.301], [0.433, 3.786, -11.263], [-3.804, 5.654, -10.361], [-7.748, 13.548, -10.283], [-0.042, 1.781, -10.21], [0.052, 5.818, -10.201], [-3.896, 9.656, -10.143], [-7.684, 9.902, -10.127], [-1.921, 5.762, -8.92], [-1.885, 9.572, -8.921], [-9.669, 9.746, -8.89], [-9.624, 13.365, -8.869], [-1.911, 1.963, -8.801], [-5.784, 9.605, -8.771], [1.911, 3.816, -7.527], [-1.922, 7.676, -7.522], [-5.76, 11.602, -7.517], [-5.766, 7.64, -7.492], [-1.905, 3.886, -7.478], [-9.616, 11.55, -7.404], [-7.693, 7.692, -6.133], [-7.663, 11.547, -6.111], [-3.85, 3.847, -6.135], [-3.838, 7.69, -6.134], [-11.569, 11.538, -6.114], [0.013, 3.848, -6.122], [-7.693, 9.616, -4.76], [-7.693, 13.462, -4.76], [-3.846, 5.77, -4.76], [-3.846, 9.616, -4.76], [0.0, 1.923, -4.76], [0.0, 5.77, -4.76], [-5.77, 5.77, -3.4], [-5.77, 9.616, -3.4], [-1.923, 1.923, -3.4], [-1.923, 5.77, -3.4], [-9.616, 9.616, -3.4], [-9.616, 13.462, -3.4], [-5.77, 7.693, -2.04], [-5.77, 11.539, -2.04], [-1.923, 3.846, -2.04], [-1.923, 7.693, -2.04], [-9.616, 11.539, -2.04], [1.923, 3.846, -2.04], [-3.846, 3.846, -0.68], [-3.846, 7.693, -0.68], [-11.539, 11.539, -0.68], [0.0, 3.846, -0.68], [-7.693, 7.693, -0.68], [-7.693, 11.539, -0.68], [-3.846, 5.77, 0.68], [-3.846, 9.616, 0.68], [0.0, 1.923, 0.68], [0.0, 5.77, 0.68], [-7.693, 9.616, 0.68], [-7.693, 13.462, 0.68], [-1.923, 1.923, 2.04], [-1.923, 5.77, 2.04], [-9.616, 9.616, 2.04], [-9.616, 13.462, 2.04], [-5.77, 5.77, 2.04], [-5.77, 9.616, 2.04], [-1.923, 3.846, 3.4], [-1.923, 7.693, 3.4], [-9.616, 11.539, 3.4], [1.923, 3.846, 3.4], [-5.77, 7.693, 3.4], [-5.77, 11.539, 3.4], [-11.539, 11.539, 4.76], [0.0, 3.846, 4.76], [-7.693, 7.693, 4.76], [-7.693, 11.539, 4.76], [-3.846, 3.846, 4.76], [-3.846, 7.693, 4.76], [-0.025, 1.913, 6.131], [-0.031, 5.771, 6.136], [-7.671, 9.632, 6.107], [-7.683, 13.466, 6.122], [-3.847, 5.762, 6.129], [-3.828, 9.609, 6.112], [-5.744, 9.66, 7.46], [-9.619, 13.425, 7.468], [-9.581, 9.652, 7.464], [-1.92, 9.566, 7.492], [1.884, 5.77, 7.504], [-1.953, 5.762, 7.532], [-5.792, 7.698, 8.745], [1.862, 3.799, 8.805], [-5.697, 11.608, 8.842], [-9.543, 11.531, 8.885], [-1.976, 3.838, 8.912], [-1.933, 7.667, 8.945], [-7.73, 15.334, 10.085], [-3.961, 7.77, 10.166], [-0.034, 3.758, 10.224], [-7.6, 7.85, 10.22], [-7.556, 11.532, 10.251], [-0.017, 7.503, 10.332], [-4.574, 9.674, 11.421], [-0.114, 1.798, 11.495], [-7.559, 13.52, 11.544], [-6.958, 9.747, 11.7], [-0.036, 5.532, 11.763], [-4.672, 6.424, 11.914], [-9.61, 12.881, 12.458], [-6.892, 7.336, 12.541], [-0.38, 8.04, 12.594], [-2.208, 5.888, 12.683], [2.073, 5.177, 13.125], [-9.868, 10.538, 13.156], [-3.99, 9.341, 13.793], [-7.824, 9.679, 13.923], [-2.304, 7.816, 13.987], [2.857, 2.966, 13.961], [-2.003, 3.619, 14.149], [-4.878, 6.756, 14.481], [-5.938, 11.538, 14.449], [-0.224, 5.719, 14.54], [0.824, 1.083, 14.675], [-3.502, 11.088, 15.523], [-6.36, 13.939, 15.544], [2.23, 5.229, 15.638], [-0.615, 8.19, 15.642], [-5.5, 9.181, 15.616], [-8.297, 12.034, 15.633], [0.303, 3.363, 15.735], [-2.544, 6.199, 15.755], [2.93, 3.007, 16.772], [-2.865, 8.861, 16.779], [-2.174, 3.634, 16.825], [-7.995, 9.501, 16.786], [-6.04, 11.408, 17.186], [-4.788, 6.958, 17.273], [-0.305, 5.629, 17.324], [1.028, 1.129, 17.327], [-6.37, 13.931, 18.367], [-0.613, 8.222, 18.409], [-5.428, 9.187, 18.409], [0.369, 3.382, 18.434], [-8.263, 12.018, 18.397], [-2.548, 6.289, 18.443], [-3.504, 11.088, 18.342], [2.278, 5.287, 18.406], [-7.662, 9.781, 19.548], [-1.89, 4.036, 19.551], [2.61, 2.714, 19.546], [-3.18, 8.543, 19.531], [0.681, 0.801, 20.052], [-5.094, 6.612, 20.04], [-5.733, 11.704, 20.041], [0.032, 5.965, 20.057], [-8.294, 12.016, 21.138], [-2.54, 6.296, 21.15], [-5.402, 9.156, 21.155], [0.354, 3.384, 21.133], [-6.371, 13.939, 21.218], [-0.613, 8.216, 21.239], [2.27, 5.312, 21.229], [-3.481, 11.082, 21.221], [2.599, 2.728, 22.305], [-3.16, 8.536, 22.335], [-7.647, 9.775, 22.318], [-1.896, 4.045, 22.318], [0.678, 0.802, 22.802], [-5.092, 6.616, 22.84], [-5.714, 11.692, 22.818], [0.022, 5.98, 22.849], [0.329, 3.384, 23.942], [-5.391, 9.162, 24.049], [-6.362, 13.931, 23.933], [-0.633, 8.23, 23.978], [2.27, 5.304, 23.92], [-3.484, 11.067, 23.991], [-8.279, 12.01, 23.959], [-2.533, 6.296, 24.004]]}, "structure_relaxed_in_r2scan": {"lattice_angstrom": [[3.846, 3.846, 0.0], [-11.539, 11.539, 0.0], [6.745, -2.995, 41.116]], "species": ["Pt", "Pt", "Pt", "Pt", "Ti", "Ti", "Ti", "Ti", "Pt", "Pt", "Pt", "Pt", "Pt", "Pt", "Pt", "Pt", "Ti", "Ti", "Ti", "Ti", "Pt", "Pt", "Pt", "Si", "Si", "Si", "Si", "Si", "Si", "Pt", "Si", "Si", "Si", "Si", "Si", "Si", "Si", "Si", "Si", "Si", "Si", "Si", "Si", "Si", "Si", "Si", "Si", "Si", "Si", "Si", "Si", "Si", "Si", "Si", "Si", "Si", "Si", "Si", "Si", "Si", "Si", "Si", "Si", "Si", "Si", "Si", "Si", "Si", "Si", "Si", "Si", "Si", "Si", "Si", "Si", "Si", "Si", "Si", "Si", "Si", "Si", "Si", "Si", "Si", "Si", "Si", "Si", "Si", "Si", "Si", "Si", "Si", "Si", "Si", "Si", "Si", "Si", "Si", "Si", "Si", "Si", "Si", "Si", "Si", "Si", "Si", "Si", "Si", "Si", "Si", "Si", "Si", "Si", "Si", "Si", "Si", "Si", "Si", "Si", "Si", "Si", "Si", "Si", "Si", "Si", "Si", "Si", "Si", "Si", "Si", "Si", "Si", "Si", "Si", "Pt", "Pt", "Pt", "Si", "Si", "Si", "Pt", "Si", "Pt", "Pt", "Ti", "Ti", "Ti", "Ti", "Pt", "Pt", "Pt", "Pt", "Pt", "Pt", "Pt", "Pt", "Ti", "Ti", "Ti", "Ti", "Pt", "Pt", "Pt", "Pt", "Pt", "Pt", "Ti", "Ti", "Ti", "Ti", "Pt", "Pt", "Pt", "Pt", "Pt", "Pt", "Ti", "Ti", "Ti", "Ti", "Pt", "Pt", "Pt", "Pt", "Pt", "Pt", "Pt", "Pt", "Ti", "Ti", "Ti", "Ti", "Pt", "Pt", "Pt", "Pt", "Pt", "Pt", "Ti", "Ti", "Ti", "Ti", "Pt", "Pt"], "cartesian_positions_angstrom": [[0.652, 4.744, -16.096], [-3.843, 6.057, -16.124], [-5.135, 10.533, -16.087], [-9.581, 11.841, -16.003], [-1.861, 7.967, -15.669], [-7.678, 13.816, -15.587], [-7.026, 8.605, -15.595], [-1.238, 2.839, -15.537], [-1.588, 5.435, -14.569], [-4.327, 8.285, -14.58], [-7.301, 11.375, -14.484], [1.298, 2.556, -14.456], [-6.338, 6.404, -14.418], [-3.519, 3.563, -14.405], [-9.176, 9.352, -14.332], [3.248, 4.439, -14.229], [0.715, 4.95, -13.419], [-4.976, 10.543, -13.352], [-9.698, 11.768, -13.323], [-3.939, 5.946, -13.282], [-1.971, 7.751, -12.943], [-1.281, 3.04, -12.78], [-7.737, 13.587, -12.665], [-7.474, 9.704, -12.668], [-5.958, 7.818, -12.547], [2.863, 4.134, -11.827], [-3.566, 3.635, -11.871], [-6.711, 11.708, -11.465], [-3.8, 7.729, -11.451], [-4.189, 11.661, -11.237], [0.451, 3.796, -11.235], [-3.808, 5.61, -10.359], [-7.776, 13.548, -10.262], [-0.068, 1.799, -10.196], [0.049, 5.817, -10.183], [-3.891, 9.615, -10.135], [-7.734, 9.963, -10.148], [-1.928, 5.759, -8.916], [-1.885, 9.559, -8.924], [-9.691, 9.737, -8.876], [-9.654, 13.361, -8.857], [-1.925, 1.967, -8.783], [-5.806, 9.607, -8.807], [1.897, 3.817, -7.524], [-1.934, 7.672, -7.515], [-5.769, 11.591, -7.524], [-5.774, 7.641, -7.509], [-1.907, 3.886, -7.464], [-9.622, 11.545, -7.396], [-7.697, 7.688, -6.138], [-7.663, 11.544, -6.113], [-3.856, 3.846, -6.135], [-3.85, 7.694, -6.137], [-11.579, 11.536, -6.115], [0.01, 3.849, -6.116], [-7.693, 9.616, -4.76], [-7.693, 13.462, -4.76], [-3.846, 5.77, -4.76], [-3.846, 9.616, -4.76], [0.0, 1.923, -4.76], [0.0, 5.77, -4.76], [-5.77, 5.77, -3.4], [-5.77, 9.616, -3.4], [-1.923, 1.923, -3.4], [-1.923, 5.77, -3.4], [-9.616, 9.616, -3.4], [-9.616, 13.462, -3.4], [-5.77, 7.693, -2.04], [-5.77, 11.539, -2.04], [-1.923, 3.846, -2.04], [-1.923, 7.693, -2.04], [-9.616, 11.539, -2.04], [1.923, 3.846, -2.04], [-3.846, 3.846, -0.68], [-3.846, 7.693, -0.68], [-11.539, 11.539, -0.68], [0.0, 3.846, -0.68], [-7.693, 7.693, -0.68], [-7.693, 11.539, -0.68], [-3.846, 5.77, 0.68], [-3.846, 9.616, 0.68], [0.0, 1.923, 0.68], [0.0, 5.77, 0.68], [-7.693, 9.616, 0.68], [-7.693, 13.462, 0.68], [-1.923, 1.923, 2.04], [-1.923, 5.77, 2.04], [-9.616, 9.616, 2.04], [-9.616, 13.462, 2.04], [-5.77, 5.77, 2.04], [-5.77, 9.616, 2.04], [-1.923, 3.846, 3.4], [-1.923, 7.693, 3.4], [-9.616, 11.539, 3.4], [1.923, 3.846, 3.4], [-5.77, 7.693, 3.4], [-5.77, 11.539, 3.4], [-11.539, 11.539, 4.76], [0.0, 3.846, 4.76], [-7.693, 7.693, 4.76], [-7.693, 11.539, 4.76], [-3.846, 3.846, 4.76], [-3.846, 7.693, 4.76], [-0.025, 1.914, 6.133], [-0.027, 5.773, 6.143], [-7.669, 9.631, 6.11], [-7.681, 13.467, 6.119], [-3.846, 5.762, 6.134], [-3.828, 9.608, 6.116], [-5.741, 9.651, 7.466], [-9.618, 13.425, 7.46], [-9.584, 9.646, 7.464], [-1.918, 9.57, 7.497], [1.888, 5.782, 7.516], [-1.948, 5.771, 7.537], [-5.783, 7.696, 8.756], [1.865, 3.799, 8.798], [-5.687, 11.598, 8.837], [-9.55, 11.534, 8.876], [-1.973, 3.855, 8.933], [-1.927, 7.676, 8.954], [-7.731, 15.32, 10.079], [-3.946, 7.782, 10.18], [-0.016, 3.746, 10.231], [-7.599, 7.829, 10.224], [-7.558, 11.516, 10.224], [-0.02, 7.513, 10.357], [-4.588, 9.699, 11.414], [-0.113, 1.779, 11.486], [-7.568, 13.495, 11.518], [-6.96, 9.734, 11.669], [-0.049, 5.528, 11.759], [-4.654, 6.444, 11.95], [-9.606, 12.897, 12.488], [-6.872, 7.297, 12.55], [-0.368, 8.041, 12.635], [-2.225, 5.908, 12.639], [2.082, 5.232, 13.14], [-9.899, 10.523, 13.15], [-4.031, 9.354, 13.806], [-7.822, 9.703, 13.905], [-2.33, 7.813, 13.992], [2.813, 3.016, 13.994], [-1.961, 3.69, 14.156], [-4.834, 6.783, 14.497], [-5.939, 11.512, 14.412], [-0.209, 5.735, 14.521], [0.818, 1.075, 14.676], [-3.521, 11.091, 15.542], [-6.351, 13.918, 15.512], [2.204, 5.26, 15.631], [-0.594, 8.171, 15.634], [-5.548, 9.187, 15.653], [-8.305, 12.019, 15.677], [0.315, 3.35, 15.772], [-2.51, 6.161, 15.787], [2.926, 3.022, 16.764], [-2.844, 8.876, 16.758], [-2.178, 3.645, 16.838], [-7.998, 9.49, 16.8], [-6.032, 11.4, 17.193], [-4.761, 6.979, 17.277], [-0.301, 5.633, 17.322], [1.038, 1.143, 17.332], [-6.37, 13.939, 18.361], [-0.614, 8.234, 18.391], [-5.428, 9.182, 18.414], [0.362, 3.395, 18.438], [-8.246, 12.01, 18.395], [-2.542, 6.276, 18.441], [-3.493, 11.073, 18.353], [2.286, 5.286, 18.403], [-7.695, 9.744, 19.565], [-1.919, 4.0, 19.576], [2.629, 2.732, 19.535], [-3.158, 8.552, 19.539], [0.685, 0.803, 20.012], [-5.098, 6.604, 20.006], [-5.735, 11.698, 20.01], [0.03, 5.96, 20.025], [-8.284, 12.02, 21.085], [-2.536, 6.288, 21.098], [-5.41, 9.16, 21.108], [0.355, 3.371, 21.081], [-6.364, 13.94, 21.229], [-0.613, 8.21, 21.24], [2.271, 5.295, 21.232], [-3.486, 11.082, 21.236], [2.601, 2.732, 22.294], [-3.164, 8.526, 22.319], [-7.652, 9.784, 22.319], [-1.887, 4.045, 22.317], [0.718, 0.842, 22.746], [-5.062, 6.638, 22.78], [-5.737, 11.679, 22.793], [0.011, 5.949, 22.786], [0.329, 3.396, 23.908], [-5.399, 9.16, 24.008], [-6.386, 13.945, 23.892], [-0.62, 8.215, 23.916], [2.282, 5.307, 23.875], [-3.478, 11.057, 23.925], [-8.28, 12.013, 23.934], [-2.525, 6.283, 23.966]]}}, {"contact_face": "(031)", "contact_strains_percent": [0.7, -0.2], "area_angstrom2": 74.0, "formula": "Pt42Si85Ti22", "electron_barrier_eV": 0.58, "hole_barrier_eV": 0.54, "interface_energy_J_per_m2": 0.71, "k_mesh": [6, 2, 1], "largest_force_eV_per_angstrom": 0.079, "relaxation_settled": true, "thickest_mixed_layer_angstrom": 1.4, "contact_atoms": 64, "contact_atoms_over_3.6_angstrom_from_the_semiconductors": 36, "structure_from_the_learned_potential": {"lattice_angstrom": [[3.846, 3.846, 0.0], [-11.539, 7.693, 0.0], [0.559, 1.819, 36.117]], "species": ["Ti", "Pt", "Ti", "Pt", "Pt", "Ti", "Pt", "Pt", "Ti", "Pt", "Ti", "Pt", "Si", "Ti", "Pt", "Pt", "Si", "Pt", "Si", "Pt", "Si", "Pt", "Si", "Si", "Si", "Si", "Si", "Si", "Si", "Si", "Si", "Si", "Si", "Si", "Si", "Si", "Si", "Si", "Si", "Si", "Si", "Si", "Si", "Si", "Si", "Si", "Si", "Si", "Si", "Si", "Si", "Si", "Si", "Si", "Si", "Si", "Si", "Si", "Si", "Si", "Si", "Si", "Si", "Si", "Si", "Si", "Si", "Si", "Si", "Si", "Si", "Si", "Si", "Si", "Si", "Si", "Si", "Si", "Si", "Si", "Si", "Si", "Si", "Si", "Si", "Si", "Si", "Si", "Si", "Si", "Si", "Si", "Si", "Si", "Si", "Si", "Si", "Si", "Si", "Pt", "Si", "Si", "Si", "Si", "Pt", "Pt", "Pt", "Ti", "Pt", "Ti", "Pt", "Pt", "Ti", "Pt", "Pt", "Ti", "Pt", "Pt", "Ti", "Pt", "Ti", "Pt", "Ti", "Pt", "Pt", "Ti", "Pt", "Pt", "Ti", "Pt", "Pt", "Ti", "Pt", "Ti", "Pt", "Pt", "Ti", "Pt", "Ti", "Pt", "Pt", "Ti", "Pt", "Pt", "Ti", "Pt", "Pt", "Ti", "Pt"], "cartesian_positions_angstrom": [[-6.848, 9.117, -15.513], [-11.181, 8.118, -15.441], [1.722, 5.04, -15.271], [2.288, 2.366, -15.254], [-0.35, 3.222, -14.775], [-1.088, 5.628, -14.458], [-3.464, 6.648, -14.445], [-3.207, 3.859, -14.239], [-5.67, 5.027, -13.95], [-4.665, 9.172, -13.758], [-9.375, 7.88, -13.654], [-6.692, 7.328, -13.503], [-2.764, 1.941, -12.876], [1.635, 3.207, -12.886], [-7.51, 9.901, -12.84], [-0.423, 1.543, -12.622], [-3.078, 5.156, -12.262], [-1.591, 7.004, -12.142], [-3.92, 7.846, -11.901], [-0.466, 4.401, -11.695], [-7.956, 7.75, -11.478], [-5.284, 5.931, -11.389], [-10.548, 7.816, -11.352], [-0.095, 2.358, -10.37], [-7.604, 9.745, -10.239], [-7.711, 5.729, -10.246], [-0.127, 6.144, -10.052], [-3.735, 4.729, -9.995], [1.889, 2.028, -9.01], [-5.764, 5.719, -8.895], [-1.912, 1.982, -8.872], [-5.745, 9.592, -8.819], [-1.972, 5.689, -8.706], [-9.608, 7.759, -7.573], [1.944, 3.878, -7.535], [-5.755, 7.652, -7.5], [-1.999, 7.677, -7.465], [-1.876, 3.793, -7.38], [3.868, 3.858, -6.157], [-3.881, 7.695, -6.091], [-7.703, 7.698, -6.153], [0.062, 3.845, -6.098], [-3.871, 3.837, -6.123], [0.0, 1.923, -4.76], [-7.693, 5.77, -4.76], [-7.693, 9.616, -4.76], [0.0, 5.77, -4.76], [-3.846, 5.77, -4.76], [-5.77, 9.616, -3.4], [-1.923, 5.77, -3.4], [-5.77, 5.77, -3.4], [1.923, 1.923, -3.4], [-1.923, 1.923, -3.4], [-9.616, 7.693, -2.04], [-1.923, 7.693, -2.04], [-5.77, 7.693, -2.04], [1.923, 3.846, -2.04], [-1.923, 3.846, -2.04], [-3.846, 7.693, -0.68], [0.0, 3.846, -0.68], [-3.846, 3.846, -0.68], [-7.693, 7.693, -0.68], [3.846, 3.846, -0.68], [-7.693, 5.77, 0.68], [0.0, 5.77, 0.68], [-3.846, 5.77, 0.68], [-7.693, 9.616, 0.68], [0.0, 1.923, 0.68], [-1.923, 5.77, 2.04], [1.923, 1.923, 2.04], [-1.923, 1.923, 2.04], [-5.77, 5.77, 2.04], [-5.77, 9.616, 2.04], [-1.923, 7.693, 3.4], [1.923, 3.846, 3.4], [-1.923, 3.846, 3.4], [-5.77, 7.693, 3.4], [-9.616, 7.693, 3.4], [0.0, 3.846, 4.76], [-7.693, 7.693, 4.76], [3.846, 3.846, 4.76], [-3.846, 3.846, 4.76], [-3.846, 7.693, 4.76], [-0.038, 5.768, 6.112], [-7.662, 9.611, 6.103], [0.025, 1.934, 6.101], [-3.895, 5.77, 6.128], [-7.676, 5.762, 6.183], [-1.928, 1.942, 7.394], [1.966, 1.969, 7.441], [-1.983, 5.714, 7.467], [-5.769, 9.529, 7.517], [-5.743, 5.777, 7.614], [-9.571, 7.688, 8.721], [1.974, 3.916, 8.766], [-1.983, 3.789, 8.824], [-2.046, 7.611, 8.855], [-5.965, 7.782, 9.182], [0.0, 3.821, 10.046], [-4.846, 5.855, 10.091], [0.156, 0.181, 10.077], [-3.95, 3.486, 10.142], [-7.964, 7.762, 10.423], [-3.535, 7.776, 10.696], [-5.242, 9.474, 10.797], [-8.062, 9.857, 11.493], [0.432, 2.071, 11.516], [2.085, 4.352, 11.665], [-0.119, 5.547, 11.667], [-1.961, 3.583, 12.162], [-2.808, 6.172, 12.412], [-4.633, 4.217, 12.389], [-5.712, 6.564, 12.519], [-8.142, 7.517, 12.933], [-3.922, 8.616, 13.122], [-6.321, 9.553, 13.295], [-11.126, 8.032, 13.511], [-2.13, 1.546, 13.982], [2.238, 2.414, 13.903], [-0.164, 3.439, 14.009], [-0.742, 6.214, 14.267], [-2.754, 4.394, 14.685], [-3.674, 6.806, 14.921], [-5.562, 4.907, 14.866], [-6.139, 7.66, 15.045], [-8.158, 5.864, 15.581], [-7.122, 10.208, 15.731], [-9.072, 8.304, 15.723], [-0.324, 1.17, 15.881], [1.45, 3.234, 16.382], [-2.924, 2.218, 16.586], [-0.976, 4.146, 16.559], [-1.852, 6.598, 16.759], [-3.903, 4.793, 17.233], [-4.442, 7.58, 17.387], [-6.363, 5.657, 17.487], [-6.91, 8.432, 17.595], [-8.983, 6.662, 18.072], [-9.852, 9.101, 18.218], [-7.936, 11.037, 18.27], [-0.739, 2.308, 18.366], [1.035, 4.375, 18.9], [-1.814, 4.893, 19.058], [-3.762, 2.99, 19.151], [-2.644, 7.363, 19.29], [-4.659, 5.563, 19.817], [-5.253, 8.41, 20.007], [-7.143, 6.456, 19.889], [-8.058, 8.842, 20.074]]}, "structure_relaxed_in_r2scan": {"lattice_angstrom": [[3.846, 3.846, 0.0], [-11.539, 7.693, 0.0], [0.699, 1.719, 36.064]], "species": ["Ti", "Pt", "Ti", "Pt", "Pt", "Ti", "Pt", "Pt", "Ti", "Pt", "Ti", "Pt", "Si", "Ti", "Pt", "Pt", "Si", "Pt", "Si", "Pt", "Si", "Pt", "Si", "Si", "Si", "Si", "Si", "Si", "Si", "Si", "Si", "Si", "Si", "Si", "Si", "Si", "Si", "Si", "Si", "Si", "Si", "Si", "Si", "Si", "Si", "Si", "Si", "Si", "Si", "Si", "Si", "Si", "Si", "Si", "Si", "Si", "Si", "Si", "Si", "Si", "Si", "Si", "Si", "Si", "Si", "Si", "Si", "Si", "Si", "Si", "Si", "Si", "Si", "Si", "Si", "Si", "Si", "Si", "Si", "Si", "Si", "Si", "Si", "Si", "Si", "Si", "Si", "Si", "Si", "Si", "Si", "Si", "Si", "Si", "Si", "Si", "Si", "Si", "Si", "Pt", "Si", "Si", "Si", "Si", "Pt", "Pt", "Pt", "Ti", "Pt", "Ti", "Pt", "Pt", "Ti", "Pt", "Pt", "Ti", "Pt", "Pt", "Ti", "Pt", "Ti", "Pt", "Ti", "Pt", "Pt", "Ti", "Pt", "Pt", "Ti", "Pt", "Pt", "Ti", "Pt", "Ti", "Pt", "Pt", "Ti", "Pt", "Ti", "Pt", "Pt", "Ti", "Pt", "Pt", "Ti", "Pt", "Pt", "Ti", "Pt"], "cartesian_positions_angstrom": [[-6.879, 9.143, -15.485], [-11.172, 8.202, -15.497], [1.724, 5.131, -15.259], [2.285, 2.466, -15.244], [-0.334, 3.31, -14.811], [-1.087, 5.711, -14.429], [-3.484, 6.65, -14.418], [-3.123, 3.873, -14.397], [-5.659, 5.017, -13.937], [-4.707, 9.181, -13.773], [-9.453, 7.912, -13.658], [-6.734, 7.309, -13.456], [-2.731, 2.077, -12.805], [1.71, 3.329, -12.893], [-7.54, 9.877, -12.831], [-0.373, 1.718, -12.618], [-3.047, 4.995, -12.306], [-1.743, 6.971, -12.049], [-4.042, 7.841, -11.924], [-0.43, 4.488, -11.663], [-8.072, 7.749, -11.468], [-5.259, 5.848, -11.409], [-10.646, 7.811, -11.375], [-0.057, 2.392, -10.347], [-7.633, 9.742, -10.226], [-7.74, 5.737, -10.264], [-0.074, 6.145, -9.991], [-3.72, 4.699, -9.994], [1.888, 2.035, -8.977], [-5.77, 5.71, -8.919], [-1.872, 1.977, -8.847], [-5.762, 9.583, -8.822], [-1.971, 5.683, -8.714], [-9.616, 7.752, -7.573], [1.958, 3.878, -7.515], [-5.768, 7.637, -7.514], [-2.01, 7.676, -7.478], [-1.872, 3.798, -7.368], [3.875, 3.855, -6.145], [-3.89, 7.694, -6.098], [-7.708, 7.695, -6.157], [0.067, 3.848, -6.09], [-3.88, 3.838, -6.129], [0.0, 1.923, -4.76], [-7.693, 5.77, -4.76], [-7.693, 9.616, -4.76], [0.0, 5.77, -4.76], [-3.846, 5.77, -4.76], [-5.77, 9.616, -3.4], [-1.923, 5.77, -3.4], [-5.77, 5.77, -3.4], [1.923, 1.923, -3.4], [-1.923, 1.923, -3.4], [-9.616, 7.693, -2.04], [-1.923, 7.693, -2.04], [-5.77, 7.693, -2.04], [1.923, 3.846, -2.04], [-1.923, 3.846, -2.04], [-3.846, 7.693, -0.68], [0.0, 3.846, -0.68], [-3.846, 3.846, -0.68], [-7.693, 7.693, -0.68], [3.846, 3.846, -0.68], [-7.693, 5.77, 0.68], [0.0, 5.77, 0.68], [-3.846, 5.77, 0.68], [-7.693, 9.616, 0.68], [0.0, 1.923, 0.68], [-1.923, 5.77, 2.04], [1.923, 1.923, 2.04], [-1.923, 1.923, 2.04], [-5.77, 5.77, 2.04], [-5.77, 9.616, 2.04], [-1.923, 7.693, 3.4], [1.923, 3.846, 3.4], [-1.923, 3.846, 3.4], [-5.77, 7.693, 3.4], [-9.616, 7.693, 3.4], [0.0, 3.846, 4.76], [-7.693, 7.693, 4.76], [3.846, 3.846, 4.76], [-3.846, 3.846, 4.76], [-3.846, 7.693, 4.76], [-0.028, 5.769, 6.107], [-7.649, 9.616, 6.104], [0.032, 1.937, 6.107], [-3.89, 5.776, 6.125], [-7.7, 5.748, 6.161], [-1.922, 1.959, 7.408], [1.985, 1.981, 7.442], [-1.97, 5.749, 7.462], [-5.77, 9.549, 7.548], [-5.776, 5.807, 7.557], [-9.559, 7.719, 8.736], [2.005, 3.927, 8.773], [-1.933, 3.828, 8.823], [-1.925, 7.662, 8.828], [-6.028, 7.671, 9.068], [0.042, 3.81, 10.027], [-4.674, 6.033, 10.202], [0.172, 0.19, 10.084], [-3.88, 3.577, 10.157], [-7.948, 7.62, 10.46], [-3.243, 7.837, 10.792], [-5.132, 9.277, 10.731], [-7.968, 9.812, 11.427], [0.486, 2.071, 11.546], [2.091, 4.284, 11.663], [-0.065, 5.563, 11.647], [-1.858, 3.59, 12.084], [-2.693, 6.2, 12.477], [-4.518, 4.245, 12.389], [-5.629, 6.573, 12.566], [-8.052, 7.545, 12.957], [-3.824, 8.659, 13.157], [-6.224, 9.545, 13.212], [-10.98, 8.024, 13.49], [-1.946, 1.603, 13.915], [2.36, 2.385, 13.884], [-0.034, 3.557, 13.945], [-0.596, 6.225, 14.272], [-2.626, 4.378, 14.655], [-3.556, 6.798, 14.917], [-5.429, 4.897, 14.911], [-6.038, 7.642, 15.046], [-8.044, 5.854, 15.563], [-7.027, 10.164, 15.675], [-8.996, 8.282, 15.742], [-0.212, 1.128, 15.855], [1.567, 3.209, 16.339], [-2.783, 2.197, 16.542], [-0.843, 4.124, 16.5], [-1.708, 6.603, 16.749], [-3.769, 4.777, 17.18], [-4.325, 7.526, 17.338], [-6.27, 5.632, 17.506], [-6.805, 8.402, 17.585], [-8.88, 6.606, 18.056], [-9.736, 9.061, 18.189], [-7.815, 11.009, 18.221], [-0.618, 2.282, 18.321], [1.186, 4.364, 18.814], [-1.631, 4.859, 18.953], [-3.609, 2.987, 19.117], [-2.525, 7.323, 19.265], [-4.53, 5.529, 19.758], [-5.149, 8.346, 19.968], [-7.026, 6.392, 19.884], [-7.935, 8.788, 20.036]]}}], "notes_on_the_results": {"notes": ["the search could add or remove atoms at the chemical potentials given, as if from a reservoir, and the interface energy includes what that gained; had the two crystals been their only source, with pure elements left over, the same cells would give 0.98 J/m², or less if those elements reacted in turn"]}, "run_times": ["structure search with the learned potential PET-MAD, 3 runs (120 to 204 atoms): 631 to 1,067 s each on 16 vCPUs (AMD EPYC).", "r²SCAN relaxation in our DFT code, 3 runs (120 to 204 atoms): 156 to 432 s each on 16 vCPUs (AMD EPYC).", "r²SCAN single point in our DFT code (120 atoms): 673 s on 16 vCPUs (AMD EPYC).", "r²SCAN single point in our DFT code (204 atoms): 131 s on 60 vCPUs (AMD EPYC).", "r²SCAN single point in our DFT code (149 atoms): 145 s on 16 vCPUs (AMD EPYC)."]}